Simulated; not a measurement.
{"formula": "CaMgBi3", "space_group": "Pbcm", "property": "electric field gradients and quadrupole couplings", "method": {"name": "r²SCAN+rVV10", "program": "dft", "known_error": "In our tests on 74 crystals, 83 quadrupole couplings of various elements lay typically 10% from the measured ones, and within 25% four times in five, though small ones can be far off."}, "notes": ["The gradients are for atoms at rest. Vzz is the tensor's principal value of largest size. A coupling is the size of eQVzz/h, for the isotope's tabulated quadrupole moment Q (Stone, IAEA, INDC(NDS)-0833, 2021, and for Bi arXiv:2503.19488). A site's number counts its element's sites in the structure's order. The gradients are calculated with harder PAW data than usual, which can change the gradients at elements other than Bi by about a tenth.", "Spin–orbit coupling is left out, which can move the gradients at and beside Bi. In our tests it moved some heavy elements' by next to nothing, and Bi's in Bi₂Se₃ by over half."], "caution": "Some of these results are doubtful; see the notes after them.", "structure": {"cell": {"a": 13.928, "b": 6.427, "c": 6.521}, "sites": [["Ca", "4d", 0.1853, 0.0153, 0.25], ["Mg", "4c", 0.613, 0.25, 0], ["Bi", "4c", 0.992, 0.25, 0], ["Bi", "4d", 0.2504, 0.4985, 0.25], ["Bi", "4d", 0.424, 0.1876, 0.25]], "relaxed_in": "r²SCAN+rVV10", "starting_structure": "a calculated one from the Alexandria database"}, "values": {"sites": {"Ca": {"Vzz_1e21_V_per_m2": 0.65, "asymmetry": 0.12, "isotope": "43Ca", "quadrupole_coupling_size_MHz": 0.642, "highest_NQR_line_MHz": 0.137}, "Mg": {"Vzz_1e21_V_per_m2": 1.01, "asymmetry": 0.23, "isotope": "25Mg", "quadrupole_coupling_size_MHz": 4.88, "highest_NQR_line_MHz": 1.45}, "Bi1": {"Vzz_1e21_V_per_m2": -73.9, "asymmetry": 0.08, "Vzz_axis": "along a", "isotope": "209Bi", "quadrupole_coupling_size_MHz": 754, "highest_NQR_line_MHz": 126}, "Bi2": {"Vzz_1e21_V_per_m2": 92.2, "asymmetry": 0.18, "Vzz_axis": "towards a neighbouring Bi", "isotope": "209Bi", "quadrupole_coupling_size_MHz": 941, "highest_NQR_line_MHz": 156}, "Bi3": {"Vzz_1e21_V_per_m2": -60.6, "asymmetry": 0.13, "Vzz_axis": "at 37° to its shortest bond (to Mg)", "isotope": "209Bi", "quadrupole_coupling_size_MHz": 618, "highest_NQR_line_MHz": 103}}}, "ground_state": {"method": "r²SCAN+rVV10", "program": "dft", "energy_above_hull_meV_per_atom": 109, "magnetic_order": "none"}, "notes_on_the_results": {"notes": ["At Bi1, a coarser mesh of k-points changes the gradient by 9%.", "By Löwdin's projections, Bi1's p orbital along the axis of Vzz holds 1.41 electrons, and the two across it 1.00 each on average; Bi2's p orbital along the axis of Vzz holds 0.97 electrons, and the two across it 1.48 each on average; Bi3's p orbital along the axis of Vzz holds 1.48 electrons, and the two across it 1.12 each on average. These counts move charge from anions to cations, so they compare only between sites with like neighbours, and to about 0.03 electron. In our tests such counts followed large changes of a gradient, but not always those of about 10%.", "At Ca and Mg, a coarser mesh of k-points may change the gradient by up to a quarter, or by 0.04 × 10²¹ V/m² where it is small."]}, "run_times": {"this_property": ["r²SCAN+rVV10 single point with electric field gradients, 2 runs (20 atoms, 800 eV cutoff): 91 s (168 k-points) and 2.3 min (360 k-points) on 16 vCPUs (Intel Xeon).", "r²SCAN+rVV10 single point (20 atoms, 168 k-points): 49 s on 16 vCPUs (Intel Xeon).", "Together these used 74 vCPU-minutes."]}}